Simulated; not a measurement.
{"formula": "BaCoIrGe2", "space_group": "I-4m2", "property": "magnetic moments under pressure", "method": {"name": "r²SCAN, from cells of slightly less and more volume with the shape and atoms relaxed, at 0 K", "program": "dft", "known_error": "In our tests of r²SCAN on three strongly magnetic metals, the net moment's fall with pressure was within 12% of the measured one in two of them, but three times too small in YFe₂, and in 29 crystals whose d ln m/d ln V was 1 or more, another meta-GGA found no magnetic order in half, and typically differed by a factor of two in the rest."}, "notes": ["The values leave out spin–orbit coupling.", "The remaining notes are on the crystal's structure and ground state.", "r²SCAN puts the magnetic metals Cr, Fe and Co too low in energy beside many of their compounds, so one that has been made can seem unstable, most of all where that element is among its competing phases."], "caution": "The crystal's structure or ground state is in some doubt; see the notes after the results.", "values": {"log_moment_slope_with_log_volume": 14.8, "hydrostatic_bulk_modulus_GPa": 63.7}, "structure": {"cell": {"a": 4.092, "c": 12.326}, "sites": [["Ba", "2a", 0, 0, 0], ["Co", "2c", 0, 0.5, 0.25], ["Ir", "2d", 0, 0.5, 0.75], ["Ge", "4e", 0, 0, 0.3503]], "relaxed_in": "r²SCAN", "starting_structure": "a calculated one from the Open Quantum Materials Database"}, "ground_state": {"method": "r²SCAN", "program": "dft", "energy_above_hull_meV_per_atom": 40, "magnetic_order": "antiferromagnetic", "kind_of_order_is_decided_in_this_method": false}, "notes_on_the_results": {"notes": ["With 2% less and more volume (steps of 0.02 in ln V), and the shape and atoms relaxed, in the same magnetic order, the pressure changes by +1.33 and −1.22 GPa, which is a bulk modulus of 63.7 GPa. Each 1% of volume changes a by 0.15% and c by 0.69%.", "The integral of the spin density's size, which is 0.13 μB per atom, changes by −33.75% when squeezed and by +25.29% when stretched, so d ln m/d ln V is 14.76.", "The remaining notes are on the crystal's structure and ground state.", "The magnetic order is undecided, since the lowest states are too close to rank with confidence. Only some starts reach its moments, and DFT often gives such a metal moments that the real one lacks, so this one's may not be real."]}, "run_times": {"this_property": ["r²SCAN relaxation in a fixed cell, 11 runs (10 atoms, 480 k-points, spin-polarised): from 42 s (1 step) to 2.0 min (4 steps) on 16 vCPUs (AMD EPYC), summing to 13 min."]}}